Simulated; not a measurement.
{"formula": "MnNiSn", "space_group": "F-43m", "property": "magnetic ground state among collinear orders", "method": {"name": "r²SCAN", "program": "dft", "known_error": "On metals of V to Ni other than oxides and halides in our tests, it told rightly whether a magnet has a net moment or is an antiferromagnet in 82 of 96, made strong magnets' net moments 14% too large on average, and gave moments to 13 of 22 that have no magnetic order. Its competing phases and elements may have used any of our builds. Put on one zero, their energies agreed within 0.13 meV per atom in nine of ten, but about one magnetic run in fifty ended in another state."}, "notes": ["The moments are spins alone, and a site's is that within a sphere whose radius is about 0.4 of its atom's shortest bond.", "The values with spin–orbit coupling rest on a further run, with no atom moved and the spins started along c. All the others leave it out.", "Moments that are too large can reverse the polarisation's sign, as they do in iron.", "In our tests r²SCAN made most magnetic metals' net moments too large, a few by over half. A weak moment can be several times too large, and even a large one may not be real.", "r²SCAN's large moments on Mn made several metals' volumes over 5% too large in our tests."], "caution": "Some of these results are doubtful; see the notes after them.", "structure": {"cell": {"a": 5.897}, "sites": [["Mn", "4a", 0, 0, 0], ["Ni", "4c", 0.25, 0.25, 0.25], ["Sn", "4b", 0.5, 0.5, 0.5]], "relaxed_in": "r²SCAN", "starting_structure": "a calculated one from the Open Quantum Materials Database"}, "values": {"magnetic_order": "ferromagnetic", "kind_of_order_is_decided_in_this_method": true, "net_moment_μB_per_formula_unit": 3.73, "magnetisation_T": 0.85, "site_moments_μB": {"Mn": 3.83, "Ni": 0.08, "Sn": -0.09}, "spin_polarisation_at_fermi_level_percent": -17, "with_spin_orbit": {"sizes_of_spin_moments_μB": {"Mn": 3.82}, "net_spin_moment_μB_per_formula_unit": 3.72}, "without_it_on_the_same_k_points": {"sizes_of_spin_moments_μB": {"Mn": 3.82}, "net_spin_moment_μB_per_formula_unit": 3.72}, "list_of_orders": [{"order": "parallel spins", "energy_meV_per_magnetic_atom": 0}, {"order": "spins opposed in 1/4 of the Mn–Mn pairs at 4.17 Å and half at 5.90 Å", "energy_meV_per_magnetic_atom": 50}, {"order": "spins opposed in half of the Mn–Mn pairs at 4.17 Å and all at 5.90 Å", "energy_meV_per_magnetic_atom": 98}, {"order": "spins opposed in 2/3 of the Mn–Mn pairs at 4.17 Å and none at 5.90 Å", "energy_meV_per_magnetic_atom": 102}]}, "ground_state": {"method": "r²SCAN", "program": "dft", "energy_above_hull_meV_per_atom": 0}, "notes_on_the_results": {"notes": ["By their coarse meshes of k-points, the list's energies can be several meV off.", "The polarisation is averaged over about 0.1 eV, and is negative since it favours the minority spin.", "This is the lowest state found from five collinear starts. The list's distances and energies, per Mn, are from rougher runs with fewer k-points, on the structure relaxed from parallel spins. With the two compared states relaxed and with the full k-points, the best other state of short period (spins opposed in half of the pairs at 4.17 Å and all at 5.90 Å) lies 86 meV per Mn higher. An order that turns over less often, as with two layers up and two down, or unevenly, as with one spin in four, lies closer to parallel spins, at +39 meV per Mn with the full k-points, but isn't counted as the best other state. The list leaves out further states, from +107 up."]}}